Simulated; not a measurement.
{"what": "Modifying a surface, as before an etch: O replaced by 2 Cl, on bare anatase TiO₂(101)", "coverage": "6 exchanges in the cell, which is 5.2 per nm², or 1 for each (1×1) cell of the unreconstructed face", "series": "The coverage changes, through 1, 2, 3, 4, 6 and 9 in the cell.", "method": "Plane-wave PAW DFT in our DFT code, with a smooth cutoff centred on 570 eV, a Γ-centred 2×2 mesh, a dipole correction, and Gaussian smearing of 0.02 eV, extrapolated to zero. Slabs and gases were relaxed in r²SCAN+rVV10. RPBE, rev-vdW-DF2 and HSE06 are single points on the r²SCAN+rVV10 structures and lattice, and of those only rev-vdW-DF2 has dispersion. The cell keeps the untreated lattice, so a modified layer can be strained. Energies have no zero-point, thermal or spin–orbit terms, and none is a barrier. Each slab's energy had a search for lower electronic states, spin-polarised ones included (a lighter one in HSE06). Each gas is the lowest of a few shapes, in each functional's own lowest spin, which needn't be the measured ground state.", "starting_surface": "Ti₄₈O₉₆, over 116.0 Å². The slab was cut from the bulk crystal, with 4 corrugated layers, of which the lowest is held. Its back is bare and relaxed.", "search": "Basin hopping with short anneals, on the learned potentials PET-MAD-XS and PET-MAD-S (1.6), which have no spin, tried 19,674 structures, with the added atoms on the surface, in its bonds and beneath it. The lowest structures at a lower coverage (repeated at other sites), at a neighbouring coverage (after a further search) and with other added elements were also tried here, first on a learned potential. The surface's own atoms could move, but none was added or lost beyond the exchange, which fixes only the net composition. A structure didn't count if a molecule had come off, if two like added atoms had bonded, if one lay among the held atoms, or if it stood over 6 Å above the starting top. DFT calculated 16 of them and relaxed 2, with PET-MAD-S choosing the optimiser's steps. The lowest in this cell needn't be the real surface's form, nor one that it can reach.", "known_errors": "This surface's values haven't been checked against measurements. On elemental metals, r²SCAN+rVV10 overbound 14 measured adatoms by a mean 12% of their bonds (0.41 eV), and RPBE erred by 5%. Against nine measured enthalpies of reactions among main-group gases, the bare electronic energies were off by a mean 2% (0.16 eV) in r²SCAN+rVV10, 8% in RPBE, 5% in rev-vdW-DF2 and 2% in HSE06. Against four of tungsten's fluorides, which also lack spin–orbit coupling, r²SCAN+rVV10 overbound by a mean 7% (0.9 eV). Removal energies haven't been checked against measurements, and aren't etch rates. They can jump by several eV between coverages, with how well the hole heals. Of about 1,600 whose remaining atoms another calculation also reached, a fifth were over 10% lower with the rest in its lowest known form. RPBE's removal energies can be far below the others'. In one test each on Si, TiN and HfO₂, relaxing the slabs in RPBE at its own volume raised them by 1, 5 and 19% (up to 0.65 eV), which closed under a fifth of that difference. A second search, twice as hard and from another seed, ended over 0.05 eV a cell above or below the first in 3 of 78 plain overlayers, and in 33 of 76 rebuilt layers. Those 33 differed by a median 3% of the mean reaction energy (0.04 eV), and four by over 10%. On the same structures and one k-point, VASP differed from our DFT code by a mean 0.7% in both 173 reaction energies (0.01 eV) and 100 removal energies (0.03 eV).", "lowest_structure_in_r²SCAN+rVV10": "The added atoms lie on the surface, and break none of its back bonds.", "reaction_energies_eV (negative is downhill)": [{"reaction": "O(surface) + 2 HCl(g) → 2 Cl(surface) + H₂O(g)", "mean_from_the_starting_surface": {"r²SCAN+rVV10": -0.74, "RPBE": 0.13, "rev-vdW-DF2": -0.6, "HSE06": -0.35}, "methods_on_its_sign": "they disagree, though the two with dispersion agree", "mean_from_4_to_6_in_the_cell": {"r²SCAN+rVV10": -0.34, "RPBE": 0.75, "rev-vdW-DF2": -0.25, "HSE06": 0.1}}, {"reaction": "O(surface) + Cl₂(g) → 2 Cl(surface) + 1/2 O₂(g)", "mean_from_the_starting_surface": {"r²SCAN+rVV10": -0.17, "RPBE": 0.68, "rev-vdW-DF2": 0.1, "HSE06": 0.31}, "methods_on_its_sign": "they disagree"}], "taking_off_an_atom": {"about": "The energy to take one atom of the surface into the gas, alone or with ligands from within 5 Å. PET-MAD-S ranked up to 12 unlike atoms that have enough within that reach, mostly with only their own and the nearest others, and DFT relaxed what the easiest of those left behind. That had no further search, so each value is an upper bound on its reaction's energy in this cell. A lone atom was taken from a modified site. Bonds and moves are net changes, since a like atom can drop into the hole. Only these products were tried.", "from_this_surface": [{"leaves_as": "TiCl₄(g)", "its_unpaired_electrons_in_r²SCAN+rVV10": 0, "energy_eV": {"r²SCAN+rVV10": 2.0, "RPBE": -1.62, "rev-vdW-DF2": 1.5, "HSE06": 0.44}, "methods_on_the_sign": "they disagree, though the two with dispersion agree", "bonds_cut": {"Ti–O": 5, "Ti–Cl": 5}, "its_ligands": "It had 1 of its 4 ligands, but by the net change it left 1 of those behind, and took 4 from other atoms.", "atoms_tried": 2, "largest_move_of_the_rest_Å": 0.79}]}, "the_modified_layer": {"about": "All in r²SCAN+rVV10, as means over each group. For the surface's own atoms, two numbers are the values before and after the modification. Bonds are judged by distance. A back bond joins two of the starting surface's atoms, other than H and terminal groups, and counts as broken once it's 25% longer or another atom has gone into it. ICOHP (more negative for a stronger covalent bond, and not a bond energy) and the bond order ICOBI come from our DFT code's own, still provisional projection, and compare only between bonds of the same elements. Bader's charges are left out where their basins are in doubt. Löwdin's depend on the projection, and show only trends.", "added_atoms": [{"atoms": "6 Cl, bonded to 1 Ti", "height_over_those_Å": 2.11, "Bader_charge_e": -0.48, "Löwdin_charge_e": -0.24, "Cl–Ti": {"length_Å": 2.227, "ICOHP_eV": -4.74, "ICOBI": 1.04}}, {"atoms": "6 Cl, bonded to 2 Ti", "height_over_those_Å": 1.63, "Bader_charge_e": -0.57, "Löwdin_charge_e": -0.22, "Cl–Ti": {"length_Å": 2.371, "ICOHP_eV": -3.14, "ICOBI": 0.53}}], "lowest_and_highest_added_atom_over_the_starting_top_Å": [0.55, 1.57], "mean_distance_to_the_nearest_like_added_atom_Å": {"Cl": 2.99}, "the_surface's_atoms": [{"atoms": "6 Ti, bonded to 1 Cl of the added atoms", "rise_Å": -0.22, "Bader_charge_e": [2.34, 2.32], "change_of_Löwdin_charge_e": -0.07, "back_bonds_an_atom": {"before": 6.0, "kept": 5.0, "lost_in_the_exchange": 1.0}, "kept_back_bonds": {"to": "O", "length_Å": [1.999, 1.927], "ICOHP_eV": [-3.76, -4.41], "ICOBI": [0.544, 0.643]}}, {"atoms": "6 Ti, bonded to 2 Cl of the added atoms", "rise_Å": 0.34, "Bader_charge_e": [2.3, 2.26], "change_of_Löwdin_charge_e": -0.14, "back_bonds_an_atom": {"before": 5.0, "kept": 4.0, "lost_in_the_exchange": 1.0}, "kept_back_bonds": {"to": "O", "length_Å": [1.935, 1.971], "ICOHP_eV": [-4.47, -3.93], "ICOBI": [0.684, 0.576]}}], "broken_back_bonds_in_the_cell": 0}, "levels_eV": {"about": "The edges are the highest filled and lowest empty levels on the mesh, from the vacuum over the top face. The whole slab's are often states of its untreated back. They are a thin slab's, which may be surface states, and aren't the bulk's ionisation energy or electron affinity.", "edges": {"r²SCAN+rVV10": {"before": {"whole_slab": [-7.74, -5.0]}, "after": {"whole_slab": [-8.18, -6.39]}}, "HSE06": {"before": {"whole_slab": [-8.47, -4.59]}, "after": {"whole_slab": [-8.74, -6.08]}}}, "rise_of_the_vacuum_level_over_the_held_atoms'_potential": {"r²SCAN+rVV10": 1.47, "RPBE": 1.43, "rev-vdW-DF2": 1.28, "HSE06": 1.58}}, "other_structures": {"others_that_r²SCAN+rVV10_relaxed_to_within_0.01_to_0.2_eV_a_cell": 0, "some_with_other_sites_or_bonds (which needn't be the next lowest)": [{"r²SCAN+rVV10_energy_above_this_one_eV_a_cell": 1.04, "added_atoms": "5 Cl bonded to 2 Ti; 4 Cl bonded to 1 Ti; 2 Cl bonded to 1 Ti, with at least one of those over 0.6 Å above it; 1 Cl bonded to 2 Ti, with at least one of those over 0.6 Å above it. Broken bonds of the surface's own: 4."}]}, "structure": {"about": "Relaxed in r²SCAN+rVV10, in Cartesian Å, and without its 102 deepest atoms.", "cell": [[11.325, 0.0, 0.0], [0.0, 10.247, 0.0], [0.0, 0.0, 32.0]], "added": ["Cl 3.77 5.43 16.38", "Cl 1.89 0.31 16.38", "Cl 11.32 5.43 16.38", "Cl 9.44 0.31 16.38", "Cl 5.66 0.31 16.38", "Cl 7.55 5.43 16.38", "Cl 1.89 3.12 15.35", "Cl 9.44 3.12 15.35", "Cl 11.32 8.24 15.35", "Cl 7.55 8.24 15.35", "Cl 3.77 8.24 15.35", "Cl 5.66 3.12 15.35"], "others": ["Ti 1.89 1.01 14.26", "Ti 11.32 6.13 14.26", "Ti 3.77 6.13 14.26", "Ti 9.44 1.01 14.26", "Ti 5.66 1.01 14.26", "Ti 7.55 6.13 14.26", "O 1.89 5.89 13.96", "O 9.44 5.89 13.96", "O 11.32 0.77 13.96", "O 7.55 0.77 13.96", "O 3.77 0.77 13.96", "O 5.66 5.89 13.96", "O 11.32 4.41 13.34", "O 1.89 9.54 13.34", "O 9.44 9.54 13.34", "O 3.77 4.41 13.34", "O 7.55 4.41 13.34", "O 5.66 9.54 13.34", "Ti 5.66 4.06 13.17", "Ti 9.44 4.06 13.17", "Ti 3.77 9.19 13.17", "Ti 7.55 9.19 13.17", "Ti 11.32 9.19 13.17", "Ti 1.89 4.06 13.17", "O 1.89 2.24 12.59", "O 9.44 2.24 12.59", "O 7.55 7.36 12.59", "O 3.77 7.36 12.59", "O 11.32 7.36 12.59", "O 5.66 2.24 12.59", "O 5.66 4.37 11.32", "O 9.44 4.37 11.32", "O 1.89 4.37 11.32", "O 3.77 9.49 11.32", "O 7.55 9.49 11.32", "O 11.32 9.49 11.32"]}, "run_times": ["r²SCAN+rVV10 relaxation of the starting surface in our DFT code, with other functionals' single points (144 atoms): 764 s on 16 vCPUs (AMD EPYC).", "r²SCAN+rVV10 relaxations of a gas in our DFT code, with other functionals' single points, 5 runs (2 to 5 atoms): 93 to 800 s each on 8 vCPUs (AMD EPYC).", "relaxations with the treatment undone, on the learned potential PET-MAD-S (1.6): 179 s on 16 vCPUs (AMD EPYC).", "HSE06 single points in our DFT code, from r²SCAN+rVV10's states (144 atoms): 64 s on one H100.", "basin hopping on the learned potentials PET-MAD-XS and PET-MAD-S (1.6), 3 runs (150 atoms): 3,419 to 10,240 s each on 16 vCPUs (AMD EPYC, Intel Xeon).", "r²SCAN+rVV10 relaxations of a coverage's candidates in our DFT code, with other functionals' single points (150 atoms): 2,369 s on 16 vCPUs (AMD EPYC).", "relaxations with a learned potential, and not DFT, 3 runs (150 atoms): 1 to 4 s each on one shared H100.", "r²SCAN+rVV10 relaxations of the surfaces that products leave behind, in our DFT code, with other functionals' single points (145 atoms): 784 s on 16 vCPUs (AMD EPYC).", "HSE06 single points in our DFT code, from r²SCAN+rVV10's states (150 atoms): 111 s on one H200."]}